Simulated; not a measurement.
{"formula": "Ru3Ir5", "space_group": "Cmmm", "property": "Mössbauer parameters", "of": {"nucleus": "193Ir"}, "method": {"name": "r²SCAN", "program": "dft", "known_error": "These runs use's own PAW data, which differ from the ground state's."}, "notes": ["Spin–orbit coupling is left out, which can move the gradients at and beside Ir. In our tests it moved some heavy elements' by next to nothing, and Bi's in Bi₂Se₃ by over half."], "caution": "Some of these results are doubtful; see the notes after them.", "structure": {"cell": {"a": 7.636, "b": 7.65, "c": 3.816}, "sites": [["Ru", "2a", 0, 0, 0], ["Ru", "4h", 0.2483, 0, 0.5], ["Ir", "2b", 0.5, 0, 0], ["Ir", "4e", 0.25, 0.25, 0], ["Ir", "4j", 0, 0.2486, 0.5]], "relaxed_in": "r²SCAN", "starting_structure": "a calculated one from the Alexandria database"}, "values": {"sites": {"Ir1": {"isomer_shift_mm_per_s": 0.42, "quadrupole_splitting_mm_per_s": -0.12, "Vzz_1e21_V_per_m2": -0.73, "asymmetry": 0.55, "Vzz_axis": "along a"}, "Ir2": {"isomer_shift_mm_per_s": 0.6, "quadrupole_splitting_mm_per_s": 0.06}, "Ir3": {"isomer_shift_mm_per_s": 0.61, "quadrupole_splitting_mm_per_s": null}}, "mean_isomer_shift_mm_per_s": 0.57}, "ground_state": {"method": "r²SCAN", "program": "dft", "energy_above_hull_meV_per_atom": 11, "magnetic_order": "none"}, "notes_on_the_results": {"notes": ["The parameters are for atoms at rest. Velocities are for the γ ray of 73 keV. The splitting has the sign of eQVzz, for the ground level's tabulated quadrupole moment Q of +751 mb (Stone, IAEA, INDC(NDS)-0833, 2021). A site's number counts its element's sites in the structure's order.", "At Ir1, a coarser mesh of k-points changes the quadrupole splitting by 0.02 mm/s.", "At Ir2, a coarser mesh of k-points changes the quadrupole splitting by 0.03 mm/s.", "So its gradient, in 10²¹ V/m², isn't given as a value: Vzz = +0.38 towards a neighbouring Ru and η = 0.07.", "At Ir3 the calculation gives a quadrupole splitting of +0.03 mm/s, from Vzz = +0.164 along b and η = 0.60 (a coarser mesh of k-points changes it by 0.05 mm/s), with Vzz in 10²¹ V/m². The mesh changes the quadrupole splitting by more than its size, so it isn't given as a value.", "By Löwdin's projections in the DFT code, Ir1's d orbitals hold 7.84 electrons, and dxy + dx²−y² − (dxz + dyz)/2 − dz² is 0.00, with z along the axis of Vzz; Ir2's d orbitals hold 7.82 electrons, and dxy + dx²−y² − (dxz + dyz)/2 − dz² is −0.01, with z along the axis of Vzz; Ir3's d orbitals hold 7.82 electrons, and dxy + dx²−y² − (dxz + dyz)/2 − dz² is −0.01, with z along the axis of Vzz. These counts move charge from anions to cations, so they compare only between sites with like neighbours, and to about 0.03 electron. A positive imbalance makes Vzz more positive, but uneven p orbitals, which aren't counted, often outweigh it.", "The isomer shift is against Ir metal, from the density at the nucleus by a straight line that is fitted to the measured shifts of 7 sites. So few sites make the known error itself unsure, and five of them are complex ions, which we calculated in salts of our own choice."]}, "run_times": {"this_property": ["r²SCAN single point with electric field gradients (8 atoms, 3,564 k-points): 56 s on 4 vCPUs (Intel Xeon).", "r²SCAN single point with electric field gradients on a coarser k-mesh as a check (8 atoms, 1,584 k-points): 50 s on 4 vCPUs (Intel Xeon).", "r²SCAN single point (8 atoms, 800 k-points): 37 s on 4 vCPUs (Intel Xeon).", "Together these used 9.5 vCPU-minutes."]}}